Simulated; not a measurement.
{"formula": "YFe2Al10", "space_group": "Cmcm", "property": "dilute substitutional solute", "of": {"solute": "Ga"}, "method": {"name": "r²SCAN supercell, relaxed in a fixed cell and corrected for its strain", "program": "dft", "known_error": "In pure non-magnetic metals, plain r²SCAN missed 22 measured heats of solution by 0.13 eV on average and up to 0.5, 32 changes of volume by 0.6 Å³ and up to 3.8, with transition metals' the worst, and 18 bindings with a vacancy by 0.07 eV and up to 0.2, and all three heats at saturation were 0.3 to 0.7 eV too high; no compound was checked; no magnet was checked in this functional."}, "notes": ["One atom of Ga took the place of one of Al or Fe or Y in an antiferromagnetic supercell of 104 atoms that repeats every 12.6 Å, and the atoms were relaxed in the fixed cell. Each of seven unlike sites was calculated.", "An element's sites are numbered in the order in which the structure lists them."], "caution": "Some of these results are doubtful; see the notes after them.", "structure": {"cell": {"a": 8.882, "b": 10.086, "c": 8.914}, "sites": [["Y", "4c", 0, 0.1251, 0.25], ["Fe", "8d", 0.25, 0.25, 0], ["Al", "8e", 0.2275, 0, 0], ["Al", "8f", 0, 0.1596, 0.5973], ["Al", "8f", 0, 0.3755, 0.0506], ["Al", "8g", 0.1506, 0.6288, 0.25], ["Al", "8g", 0.228, 0.3603, 0.25]], "relaxed_in": "r²SCAN", "starting_structure": "a calculated one from the Materials Project"}, "values": {"heat_of_solution_from_its_element_eV": null, "heat_of_solution_at_saturation_eV": null, "change_of_volume_Å3_per_solute_atom": null}, "ground_state": {"method": "r²SCAN", "program": "dft", "energy_above_hull_meV_per_atom": 0, "magnetic_order": "antiferromagnetic"}, "notes_on_the_results": {"notes": ["Those differ slightly, which adds to the error of any difference between the runs, and can by itself fail a check.", "With the Ga on Fe, a check fails. It changes the moments of atoms over 5.0 Å away by up to 1.3 μB, so the supercell has left the crystal's magnetic state. So the numbers below are only as calculated, and none counts as a value.", "Its heat of solution on Al3 is 0.00 eV, counted from α-Ga (space group Cmce). That is for the growth of the host that favours the solute most, with a chemical potential, counted from the element at 0 K, of −0.11 eV for Al, in equilibrium with solid YAl₃ from the Materials Project and solid YFe₃Al₉ from the Materials Project. The heat would be 0.01 eV on Al2, 0.03 eV on Al5, 0.04 eV on Al4, 0.13 eV on Al1, 0.58 eV on Fe and 1.43 eV on Y, in the growth that favours each. So those differences needn't be site preferences. The Ga prefers the site of Al3 to that of Fe by 0.97 eV where the host is grown poorest in Al, the site of Al3 to that of Fe by 0.47 eV where it is poorest in Fe, and the site of Al3 to that of Fe by 0.56 eV where it is poorest in Y. At saturation the heat on Al3 is 0.24 eV, with chemical potentials, counted from the elements at 0 K, of −0.13 eV for Ga and 0.00 eV for Al, in equilibrium with elemental Al, solid Fe₄Al₁₃ from the Materials Project and solid YGa₂ from the Materials Project. The higher the heat at saturation, the less dissolves.", "With the Ga on Al3, relaxing moves the nearest atoms: 8 Al by under 0.01 Å on average; 2 Fe by 0.02 Å outwards. The Ga stays on the site, and as nearest neighbours has 8 Al at 2.54 to 3.03 Å and 2 Fe at 2.62 Å. By the cell's stress and the host's bulk modulus, each atom of Ga would hardly change the crystal's volume, by 0.0 Å³. The Ga has next to no moment.", "On Al2 the Ga would change the volume by −0.1 Å³, and has 8 Al at 2.54 to 2.92 Å and 2 Fe at 2.59 Å. On Al5 it would change the volume by −0.1 Å³, and has 2 Fe at 2.52 Å and 8 Al at 2.58 to 2.84 Å. On Al4 it would change the volume by +0.0 Å³, and has 9 Al at 2.56 to 3.03 Å and 2 Fe at 2.71 Å. On Al1 it would change the volume by +0.2 Å³, and has 2 Fe at 2.53 Å and 8 Al at 2.67 to 2.82 Å. On Y it would change the volume by −0.6 Å³, and has 16 Al at 2.83 to 3.96 Å and 4 Fe at 3.01 to 3.69 Å.", "No site between the atoms was calculated. Each cell was relaxed again after the Ga had been pushed 0.3 Å off its place, so that no symmetry could hold it. That lowered the cell's energy by 0.03 eV for the lone Ga on Y, and the results above are for that form. A lower form may still have been missed. Zero-point motion and the entropy of vibrations are left out.", "The remaining notes are on the crystal's structure and ground state.", "Only some starts reach its moments, and DFT often gives such a metal moments that the real one lacks, so this one's may not be real."]}, "run_times": {"this_property": ["Choice of a supercell: 2 s on 16 vCPUs (AMD EPYC).", "r²SCAN single point, 6 runs (spin-polarised): from 2.4 min (52 atoms, 250 k-points) to 18 min (104 atoms, 5×5×5 k-mesh) on 16 vCPUs (AMD EPYC), summing to 50 min.", "r²SCAN single point, 5 runs (104 atoms, 5×5×5 k-mesh, spin-polarised): 10 to 18 min each on 32 vCPUs, summing to 60 min.", "r²SCAN relaxation in a fixed cell, 22 runs (104 atoms, 16 k-points, spin-polarised): from 1.7 min (4 steps) to 7.6 min (7 steps) on 16 vCPUs (AMD EPYC), summing to 89 min.", "r²SCAN relaxation in a fixed cell, with its SCF unconverged (104 atoms, 16 k-points, spin-polarised, 3 steps): 87 min on 16 vCPUs (AMD EPYC).", "r²SCAN relaxation in a fixed cell (104 atoms, 16 k-points, spin-polarised, 9 steps): 3.4 h on 32 vCPUs (AMD EPYC).", "Together these used 200 vCPU-hours.", "Its runs, timed or not, include those on the perfect crystal, but not any shared ones behind its elements' energies and its competing phases."]}}